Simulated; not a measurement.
{"property": "XPS core-level shifts at a defect", "host": "Hf₀.₅Zr₀.₅O₂ in hafnia's polar orthorhombic form, with Hf and Zr in alternate (001) planes", "formula": "HfZrO4", "space_group": "Pc", "defect": "Ga on a site of Hf next to a vacancy of O", "symbol": "Ga_Hf–v_O(+1)", "charge": 1, "series": ["Core-level shifts of Ga in Hf₀.₅Zr₀.₅O₂ in hafnia's polar orthorhombic form, with Hf and Zr in alternate (001) planes", "Core-level shifts of the host's atoms around a guest on a site of Hf next to a vacancy of O in Hf₀.₅Zr₀.₅O₂ in hafnia's polar orthorhombic form, with Hf and Zr in alternate (001) planes"], "method": "Every value is calculated by DFT, and not measured, in the plane-wave PAW program VASP 6.6.1. The cell has 144 sites, on a lattice from r²SCAN in our DFT code, with one mean-value k-point, a cutoff of 410 eV, a finer grid for the density than usual and the PAW files Ga_d_GW, Hf_sv_GW, O and Zr_sv. The start is the lowest state of this charge in an earlier search of many sites, shapes and spins, in r²SCAN and HSE06. Its relaxation is in the meta-GGA r²SCAN, as a closed shell. That state's bonds, charges and core levels are used to choose at most three atoms, within 5.5 Å of the defect. On that structure, r²SCAN, the screened hybrid HSE06 and the GGA PBEsol give each one's binding energy as the difference of two total energies (ΔSCF), without and with a whole core hole. Its electron leaves the cell, the valence electrons relax, and the atoms and the other core electrons are held. The hole has no spin, and there is no spin–orbit coupling. Such an energy holds a constant of the PAW file, so only its shift is given, from a reference in the same supercell. Our own code aligns each cell with the perfect one by its far atoms' core levels, and takes out the potential of a charged defect's images, as Kumagai and Oba's point charges (Phys. Rev. B 89, 195205) in the crystal's calculated static permittivity. Bader charges are from critic2, with the smooth valence density summed in the whole density's basins, so they can differ from all-electron ones. The warm-ups start from neutral atoms' density, which in a charged cell draws a harmless warning from VASP's mixer (BRMIX).", "definitions": "A positive shift is to a higher binding energy. It's that between two peaks of one sample, with one Fermi level, in the limit of few defects. A defect that moves the Fermi level also moves all the peaks together, which isn't counted. A charged defect's own potential is counted, with no screening by free carriers or by a nearby defect of the other sign. The initial-state part is from the Kohn–Sham core level in the ground state, and the screening part is the rest, which is negative where the electrons screen the hole better than at the reference. The final state is the one that an SCF with a closed shell reached, and there are no satellites, widths or intensities. Few atoms lie beside a dilute defect, so a shift doesn't show that its peak could be seen. A small v is a vacancy.", "lab_check": "This method missed its lab check, whose mark was a mean miss of 25%. On 36 shifts of a host's atom with one or two known bonds changed, r²SCAN's mean miss was 0.63 eV, or 56% of the measured shifts' mean size (59% in HSE06 and 52% in PBEsol). Of the 34 that were measured at 0.3 eV or more, it gave 33 the right sign and 1 almost no shift, but it gave the smaller shift of Si–H in silicon the wrong sign. All are lines of O, C, Si, Ge or As, so no metal's line was checked, and none was measured at a lone defect in a bulk crystal. They are of the same bond at a surface, at an interface or in a film, where its strain, screening and charge differ. Our shift was too large in 13 of the 14 where our defect was charged (mostly O–H), and too small in 15 of the 22 where it was neutral. On 6 shifts between two forms of a guest, mostly in heavily doped or implanted samples, r²SCAN's mean miss was 2.55 eV (89%), with every sign right. Most of that miss is from two shifts in SiO₂ between forms of opposite charge, which it made about 2.5 times too large.", "known_error": "In our tests in r²SCAN, a cell about twice as large moved 35 shifts at 16 charged defects by a mean 0.02 eV (1.5% of their mean size) and at most 0.08, and 12 shifts at 6 neutral ones by a mean 0.04 eV (6%) and at most 0.15, at a deep defect in silicon. A cutoff of 600 eV with harder PAW files for the light elements moved 20 shifts by a mean 0.01 eV (0.7%). Like atoms' core levels in the perfect cells differ by up to 0.04 eV, and mostly by under 0.01, so a shift of under 0.1 eV means little. Searching 61 defects again, with three times the random moves, found a lower state at 7 of their 183 stable charges (4%).", "notes": ["In our tests on a few gas molecules, this PAW file for Hf, with its frozen core, made Hf 4f shifts from the HfO₂ molecule's line about 0.3 eV (19%) larger than all-electron ΔSCF's in PySCF."], "lines": [{"line": "Ga 2p", "atom": "Ga1", "which": "the defect's own Ga", "neighbours_in_r²SCAN": "6 O at 1.89 to 2.46 Å", "Bader_charge_in_r²SCAN_e": 1.96, "against": "the line of Ga_Hf(-1) in the same crystal", "shift_eV": {"r²SCAN": 0.27, "HSE06": 0.27, "PBEsol": 0.29}, "agreement_between_methods": "The three methods agree on the sign. They span 0.02 eV, or 7% of their mean size.", "parts_in_r²SCAN_eV": {"initial_state": 0.26, "screening": 0.01}, "alignment_and_images_included_in_r²SCAN_eV": 0.24, "reference_sites_in_r²SCAN": [{"neighbours": "6 O at 1.95 to 2.25 Å", "Bader_charge_e": 1.98}]}, {"line": "O 1s", "atom": "O5", "which": "the O whose bonds the defect changes most, or one of several such, which is on or near a site of its own, 2.0 Å from the nearest part of the defect", "neighbours_in_r²SCAN": "1 Ga at 1.96 Å, 2 Zr at 2.20 to 2.33 Å and 1 Hf at 2.44 Å", "Bader_charge_in_r²SCAN_e": -1.35, "against": "the line of O on the same kind of site in the perfect crystal", "shift_eV": {"r²SCAN": 0.22, "HSE06": 0.21, "PBEsol": 0.19}, "shift_from_the_mean_line_of_all_its_sites_eV": {"r²SCAN": 0.44, "HSE06": 0.45, "PBEsol": 0.42}, "agreement_between_methods": "The three methods agree on the sign. They span 0.03 eV, or 15% of their mean size.", "parts_in_r²SCAN_eV": {"initial_state": 0.42, "screening": -0.2}, "alignment_and_images_included_in_r²SCAN_eV": 0.03, "reference_sites_in_r²SCAN": [{"share": 0.25, "neighbours": "2 Hf at 2.12 to 2.24 Å and 2 Zr at 2.15 to 2.26 Å", "Bader_charge_e": -1.34, "shift_from_the_mean_eV": 0.21}, {"is_this_atom's": true, "share": 0.25, "neighbours": "2 Hf at 2.13 to 2.25 Å and 2 Zr at 2.13 to 2.26 Å", "Bader_charge_e": -1.35, "shift_from_the_mean_eV": 0.23}, {"share": 0.25, "neighbours": "2 Hf at 2.04 to 2.13 Å and 1 Zr at 2.17 Å", "Bader_charge_e": -1.33, "shift_from_the_mean_eV": -0.22}, {"share": 0.25, "neighbours": "2 Zr at 2.04 to 2.16 Å and 1 Hf at 2.13 Å", "Bader_charge_e": -1.32, "shift_from_the_mean_eV": -0.22}]}, {"line": "Hf 4f", "atom": "Hf6", "which": "the Hf whose bonds the defect changes most, or one of several such, which is on or near a site of its own, 2.3 Å from the nearest part of the defect", "neighbours_in_r²SCAN": "6 O at 2.05 to 2.17 Å", "Bader_charge_in_r²SCAN_e": 2.61, "against": "the line of Hf in the perfect crystal", "shift_eV": {"r²SCAN": 0.35, "HSE06": 0.39, "PBEsol": 0.34}, "agreement_between_methods": "The three methods agree on the sign. They span 0.05 eV, or 14% of their mean size.", "parts_in_r²SCAN_eV": {"initial_state": 0.37, "screening": -0.02}, "alignment_and_images_included_in_r²SCAN_eV": 0.03, "reference_sites_in_r²SCAN": [{"neighbours": "7 O at 2.04 to 2.25 Å", "Bader_charge_e": 2.67}]}], "structure_in_r²SCAN": {"shape": "One Ga lies on a 7-fold site of Hf, with 6 O at 1.89 to 2.46 Å. A 3-fold site of O is empty, 2.33 Å from the Ga. The empty site of O is of kind 3 of 4, which has 2 Hf at 2.04 to 2.14 Å and 1 Zr at 2.17 Å in the perfect crystal.", "largest_force_eV_per_Å": 0.04, "triplet_above_the_closed_shell_at_this_structure_and_k_point_eV": 4.27, "nearest_and_most_shifted_atoms": {"columns": "atom, x, y and z (Å from the defect's middle), Bader charge (e), and initial-state shift (eV; Ga 2p, Hf 4f, O 1s and Zr 3d) from its own site in the perfect crystal, or for one of the defect's own atoms from its reference", "rows": ["Ga1 -0.976 -0.497 0.392 +1.96 +0.26", "O2 -1.628 1.065 -0.449 -1.32 +0.25", "O3 -2.130 -1.488 1.537 -1.33 +0.24", "O4 -0.127 0.538 1.825 -1.33 +0.36", "O5 0.241 -1.429 -0.834 -1.35 +0.42", "Hf6 1.965 2.374 0.435 +2.61 +0.37", "O7 -2.457 -1.599 -0.980 -1.31 -0.18", "Zr8 1.598 -0.575 -2.342 +2.64 +0.21", "O9 3.318 1.055 -0.463 -1.36 +0.57", "O10 0.516 -1.974 1.670 -1.31 -0.23", "O11 0.369 3.026 -0.885 -1.37 +0.31", "O12 -0.172 0.486 -2.956 -1.32 +0.16", "O13 2.872 -1.530 -0.967 -1.35 +0.21", "O14 2.417 1.204 2.111 -1.33 +0.13", "O15 2.386 1.177 -2.979 -1.31 +0.14", "O16 -2.833 1.165 2.118 -1.32 +0.15", "Zr17 -1.085 -2.834 -2.143 +2.69 +0.37", "Zr18 -1.042 2.131 2.835 +2.69 +0.31", "O19 0.518 -1.928 -3.468 -1.33 +0.31", "O20 3.152 3.578 1.587 -1.31 +0.51"]}, "references": {"Ga_Hf(-1)": "One Ga lies on a 7-fold site of Hf, with 6 O at 1.95 to 2.25 Å."}, "primitive_cell_Å": ["0.0000 5.0511 0.0000", "-0.0077 0.0000 5.0781", "5.2654 0.0000 -0.0080"], "supercell_matrix": [[-2, 1, -1], [1, -2, -1], [-1, -2, 1]], "nearest_image_Å": 12.5}, "run_times": ["r²SCAN relaxation in VASP, with core levels and a triplet's single point, 2 runs (143 to 144 atoms): 773 to 2,001 s each on 16 vCPUs (AMD EPYC).", "r²SCAN relaxation of the perfect cell in VASP, with core levels (144 atoms): 273 s on 16 vCPUs (Intel Xeon).", "r²SCAN single point in VASP, and its Bader charges in critic2, 3 runs (143 to 144 atoms): 282 to 451 s each on 16 vCPUs (AMD EPYC, Intel Xeon).", "r²SCAN single points without a core hole and with each, in VASP, from a semilocal warm-up, 4 runs (143 to 144 atoms): 418 to 913 s each on 16 vCPUs (AMD EPYC, Intel Xeon).", "HSE06 single point without a core hole, in VASP, from a semilocal warm-up, 3 runs (143 to 144 atoms): 1,020 to 1,472 s each on 16 vCPUs (AMD EPYC, Intel Xeon).", "HSE06 single point with a core hole, in VASP, from a semilocal warm-up, 9 runs (143 to 144 atoms): 1,378 to 1,942 s each on 16 vCPUs (AMD EPYC, Intel Xeon).", "PBEsol single points without a core hole and with each, in VASP, from a semilocal warm-up, 4 runs (143 to 144 atoms): 225 to 939 s each on 16 vCPUs (AMD EPYC).", "PBEsol single point without a core hole, in VASP, from a semilocal warm-up (144 atoms): 182 s on 16 vCPUs (AMD EPYC)."]}